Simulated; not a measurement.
{"formula": "ScAu2Sn", "space_group": "Cmcm", "property": "optical response and colour of a metal", "method": {"name": "r²SCAN", "program": "dft", "known_error": "In our tests on 21 metals, its reflectance near 633 nm missed the measured one by 4 percentage points in the median, but by 19 to 28 in copper, TiN and AuAl₂, and in an earlier test by 38 in VN."}, "notes": ["The spectrum is that of independent particles, without local fields or spin–orbit coupling. The free electrons' damping isn't calculated, but taken as 0.1 eV. The transitions between bands are smeared by 0.1 eV, and their lifetimes, which would smooth peaks and dips, are left out.", "A reflectance is a flat surface's at normal incidence, and the colour is that of its mirror reflection in daylight. They and ε are means over polarisations. The film is free-standing and has that mean ε, and the sunlight is AM1.5G. The sphere is far smaller than the wavelength, and a value for a range is a mean over photon energy.", "r²SCAN puts the filled d bands of Au too high, so any transitions from them begin too low, in a true metal by some tenths of an eV.", "The lowest plasmon is taken as the first energy at which ε₁ rises through zero with an ε₂ under 2, or under 5 if that zero is sharp. The strongest peak of energy loss can lie far higher. Over 8 eV ε₁ often grazes zero, so the plasmon can be many eV wide, and another zero could have counted. Its energy hasn't been tested against measurement."], "values": {"unscreened_plasma_energy_of_free_electrons_eV": 4.29, "least_unscreened_plasma_energy_over_polarisations_eV": 3.23, "polarisation_of_plasmon_and_onset": "along a", "lowest_plasmon_eV": 11.1, "interband_onset_eV": null, "reflectance_percent": {"450 nm": 58, "550 nm": 59, "633 nm": 62, "650 nm": 62}, "permittivity_at_633_nm": {"ε1": -5.5, "ε2": 28}, "interband_ε2": {"0.5 eV": 43, "0.75 eV": 31, "1 eV": 36, "1.25 eV": 34, "1.5 eV": 37, "2 eV": 27, "3 eV": 15, "5 eV": 6.0}, "plasmonic_quality_−ε1/ε2_at_633_nm": 0.2, "colour_CIELAB": {"L*": 81, "a*": 2, "b*": 1, "C*": 3}, "sunlight_absorbed_by_an_opaque_piece_percent": 38, "daylight_through_a_10_nm_film_percent": 19, "width_of_hyperbolic_range_eV": 0.0, "absorption_of_a_small_sphere_in_water_um2_per_um3": {"400 to 700 nm": 13, "700 to 1350 nm": 4.3}, "mean_interband_ε2_from_800_to_2500_nm": 35}, "structure": {"cell": {"a": 3.615, "b": 12.615, "c": 7.16}, "sites": [["Sc", "4c", 0, 0.0328, 0.25], ["Au", "8f", 0, 0.3912, 0.0414], ["Sn", "4c", 0, 0.76, 0.25]], "relaxed_in": "r²SCAN", "starting_structure": "a calculated one from the Alexandria database"}, "ground_state": {"method": "r²SCAN", "program": "dft", "energy_above_hull_meV_per_atom": 84, "magnetic_order": "none"}, "notes_on_the_results": {"notes": ["The free electrons' plasma energy is 4.29 eV (5.7 along a, 3.5 along b and 3.2 along c). The plasmon is given for light polarised along a, where the crystal conducts best. That polarisation's ε₁ first rises through zero at 2.43 eV, but with an ε₂ of 16 that is too damped to count as a plasmon. The lowest zero that is sharp, or has little loss, is the plasmon at 11.10 eV.", "For light polarised along a, the ε₂ of the transitions between bands is already over 1 at 0.3 eV, the lowest energy that is looked at, so no onset is given. A clear window, in which it stays under 1 just above the plasmon, is looked for only where the plasmon lies under 5 eV.", "At 633 nm, by axis, ε is −1.6 + 19i along a, −14 + 35i along b and −1.3 + 30i along c. Depending on the polarisation, it reflects 55% along a, 70% along b and 61% along c, a contrast of 15 points.", "The absorption of a small sphere of it in water has no strong, clear peak between 0.5 and 5 eV, but rises to 89 μm² per μm³ by 5 eV. The sphere's plasmon needs ε₁ near −3.5 and a small ε₂.", "From 0.47 eV to 1.91 eV, ε₁ is negative for one polarisation and positive for another, and that is the widest of several such stretches. But to count as hyperbolic it has to be larger in size than ε₂ in both, and no such range is 0.05 eV wide. Within that stretch it comes nearest at 0.80 eV, where ε is −45 + 26i along a, 34 + 38i along b and 24 + 47i along c."]}, "run_times": {"this_property": ["r²SCAN single point with independent-particle optics (8 atoms, 400 k-points, 123 bands, k·p interpolation between the k-points): 68 s on 4 vCPUs (AMD EPYC)."]}}